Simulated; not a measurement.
{"formula": "CaNbRu", "space_group": "P4/nmm", "property": "Bader charges", "method": {"name": "r²SCAN, with Bader's analysis of the density", "program": "our DFT code", "known_error": "In our tests on over 100 crystals, our DFT code's and VASP's mean charges of an element differed by 0.01 e in the median, and by about 0.3 e at most, in perchlorates, where our DFT code's match a calculation with all the electrons."}, "notes": ["A Bader charge is not an oxidation state: in a salt it's usually smaller, and in an alloy it also counts how the atoms share the space.", "Our own script averages the atoms' charges, and gives any maximum of the density on a bond between two like atoms of a non-metal or metalloid to those atoms.", "Electrons between the atoms, as in an electride, count as an atom's unless the density has a maximum there."], "caution": "The crystal's structure or ground state is in some doubt; see the notes after the results.", "structure": {"origin_choice": 2, "cell": {"a": 4.419, "c": 7.109}, "sites": [["Ca", "2c", 0.25, 0.25, 0.354], ["Nb", "2a", 0.75, 0.25, 0], ["Ru", "2c", 0.25, 0.25, 0.822]], "relaxed_in": "r²SCAN", "starting_structure": "a calculated one from the Alexandria database"}, "values": {"mean_charges_e": {"Ca": 1.31, "Nb": 0.81, "Ru": -2.12}, "mean_basin_volumes_Å3": {"Ca": 16.4, "Nb": 17.4, "Ru": 35.6}}, "ground_state": {"method": "r²SCAN", "program": "our DFT code", "energy_above_hull_meV_per_atom": 104, "magnetic_order": "ferromagnetic"}, "notes_on_the_results": {"notes": ["The remaining notes are on the crystal's structure and ground state.", "DFT often gives a metal weak moments that the real one lacks, so this one's may not be real."]}, "run_times": {"this_property": ["Our DFT code, r²SCAN single point with Bader charges (6 atoms, 640 k-points, spin-polarised): 82 s on 4 vCPUs (Intel Xeon)."]}}